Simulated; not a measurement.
{"formula": "Sr2NiCu", "space_group": "R3m", "property": "one free layer's structure and bands, and the energy to peel it off the crystal", "method": {"name": "r²SCAN+rVV10", "program": "dft", "known_error": "Layers with moments or a Hubbard U are all but untested against measurement, and in our tests of r²SCAN+rVV10 on others its exfoliation energies lay within the wide scatter of measurements for three crystals and 35% under the one measurement for a fourth, and of gapless layers only graphene has been compared, whose work function it put 0.3 eV too low."}, "notes": ["The layer's values leave out spin–orbit coupling.", "r²SCAN can give a metal moments that the real one lacks, so the layer's may be false, and so may the bands that it has with them.", "The layer was relaxed with about 14 Å of vacuum between its images, keeping its symmetry, and wasn't tested for distortions or unstable vibrations. Its cell is converged to about 0.3% by its stress, with any steps made between relaxations in fixed cells.", "The space group and the ground state are the bulk crystal's, as are the sizes of the errors in the later notes, though their warnings about the method hold for the layer too."], "caution": "Some of these results are doubtful; see the notes after them.", "values": {"exfoliation_energy_meV_per_Å2": 47.4, "exfoliation_energy_meV_per_atom": 179, "layer_band_gap_eV": 0.0, "layer_states_at_fermi_level_per_eV_per_atom": 0.66, "layer_work_function_eV": 2.84, "layer_magnetic_order": "ferromagnetic", "layer_net_moment_μB_per_formula_unit": 0.55, "layer_thickness_between_outermost_nuclei_Å": 3.84, "layer_strain_when_freed_percent": 0.9, "layer_spacing_in_the_crystal_Å": 7.8, "shortest_contact_between_layers_Å": 4.54}, "structure": {"free_layer": {"layer_group_in_its_standard_setting": "p-6m2", "cell": {"a": 4.21, "b": 4.21, "gamma": 120.0}, "columns": ["element", "x", "y", "height_Å"], "atoms": [["Sr", 0.0, 0.0, -1.919], ["Sr", 0.0, 0.0, 1.919], ["Ni", 0.3333, 0.6667, 0.0], ["Cu", 0.6667, 0.3333, 0.0]], "relaxed_in": "r²SCAN+rVV10"}, "bulk_crystal": {"cell": {"a": 4.171, "c": 23.406}, "sites": [["Sr", "3a", 0, 0, 0], ["Sr", "3a", 0, 0, 0.1689], ["Ni", "3a", 0, 0, 0.4176], ["Cu", "3a", 0, 0, 0.7513]], "relaxed_in": "r²SCAN+rVV10", "starting_structure": "a calculated one from the Alexandria database"}}, "ground_state": {"method": "r²SCAN+rVV10", "program": "dft", "energy_above_hull_meV_per_atom": 23, "magnetic_order": "none"}, "notes_on_the_results": {"notes": ["Those differ slightly, which adds to the error of any difference between the runs, and can by itself fail a check.", "Unlike the crystal, the free layer has moments, from a start with parallel spins, which alone was tried.", "The shortest contact between the crystal's layers is Sr–Sr, which may be partly a chemical bond, unlike those in the van der Waals crystals of our tests."]}, "run_times": {"this_property": ["r²SCAN+rVV10 single point (4 atoms, 1,521 k-points): 34 s on 4 vCPUs (AMD EPYC).", "r²SCAN+rVV10 single point (4 atoms, 1,521 k-points): 21 s on 16 vCPUs (AMD EPYC).", "r²SCAN+rVV10 single point, 4 runs (4 atoms, 169 k-points, cell with vacuum): from 18 s to 72 s (spin-polarised) on 4 vCPUs (AMD EPYC), summing to 3.6 min.", "r²SCAN+rVV10 relaxation in a fixed cell, 3 runs (4 atoms, 169 k-points, spin-polarised, cell with vacuum, 3 steps): 42 to 55 s each on 16 vCPUs, summing to 2.4 min.", "r²SCAN+rVV10 single point with band energies (4 atoms, 169 k-points, bands at 96 k-points, spin-polarised, cell with vacuum): 32 s on 16 vCPUs (AMD EPYC).", "Together these used 70 vCPU-minutes."]}}